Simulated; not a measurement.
{"guest": "Ir", "face": "Al₃Ta(110)", "about": "Ir in place of Al, from the face inwards. That bears on whether it gathers at the face of a growing film of Al3Ta, or is buried in it. The face was cut from the crystal with a = 3.85, c = 8.55 Å, with Al outermost.", "method": "Plane-wave PAW DFT in VASP 6.6.1, with its usual datasets at 450 eV. rev-vdW-DF2 made the structures, from the proposals of the learned potential PET-MAD. RPBE, BEEF-vdW and r²SCAN+rVV10 are single points on those, with all lengths scaled to each one's own lattice. The face is an ideal one, in a small cell with no other defect, and energies are electronic unless they say otherwise. The slab is Al42Ta12, 10.8 Å thick with its lowest 18 atoms held, in a cell of 0.70 nm² by 24.4 Å. Its k-mesh is 3×3 for structures and 4×4 shifted for energies, which are extrapolated from a Gaussian smearing of 0.2 eV, and have a dipole correction. The slab's runs have no spin, and each state was tested for a magnet from one start in rev-vdW-DF2. Against rev-vdW-DF2's, lengths are +0.9% in RPBE, +0.2% in BEEF-vdW, -0.5% in r²SCAN+rVV10. The guest is counted from solid Ir, and the atom that it replaces from solid Al, which needn't be in equilibrium with this compound.", "search": "One Al atom was replaced in each of 4 of its planes, which belong to 2 unlike sublattices. Energies are compared within each. At each site, PET-MAD relaxed 32 starts up to 1.5 Å off the site, and DFT the lowest one or two that stayed within 2.4 Å of it and left the other atoms on theirs. Any structure in which whole planes of the film had slid was set aside, even if lower, since these values are for the unfaulted film. The guest may be lower between the atoms, on top of the face, or where a neighbour has filled the site, none of which is sought here, and nor is any barrier.", "known_errors": ["Our check against measurements, mostly quoted ones, had only lone atoms in pure metals, with no halogen and only two on a lattice site. It added the interstitials' zero-point energies. For the deepest H's energy against the enthalpy of solution in the bulk, in 14 cases (H), rev-vdW-DF2 was off by a mean 0.11 eV (24% of their mean size), and by 21% in the changes between them, which met our mark. The first figure is 42% in RPBE, 52% in BEEF-vdW and 23% in r²SCAN+rVV10. For the face's state against the deepest, beside the enthalpy of segregation, in 15 cases (C, S, Si and H), rev-vdW-DF2 was off by a mean 0.29 eV (23% of their mean size), and by 56% in the changes between them, which missed our mark. The first figure is 25% in RPBE, 25% in BEEF-vdW and 30% in r²SCAN+rVV10. Those on a lattice site were off by 0.70 eV (50%) and 0.75 eV (79%), against measurements that we had marked beforehand as weak.", "In random samples, the differences between a case's states and tops moved by a mean 0.01 eV (1% of their mean size) and at most 0.10 eV, in 174 cases, with two more k-points each way in rev-vdW-DF2. Lone atoms' formation energies then moved by a mean 0.01 eV (1% of their mean size) and at most 0.14 eV, in 171 cases. The Bader charges' grid wasn't tested.", "Our DFT code, a second code with its own datasets, differed on the energies between states and tops by a mean 0.02 eV (1% of their mean size) and at most 0.14 eV, in 122 cases, and in r²SCAN+rVV10 by a mean 0.02 eV (1% of their mean size) and at most 0.15 eV, in 122 cases. It didn't repeat the formation energies.", "On lattice sites, a larger slab moved those differences in rev-vdW-DF2 by a mean 0.11 eV (13% of their mean size) and at most 0.53 eV, in 18 cases, and the formation energies by a mean 0.09 eV (5% of their mean size) and at most 0.59 eV, in 20 cases.", "Between the atoms, a larger slab moved those differences in rev-vdW-DF2 by a mean 0.08 eV (4% of their mean size) and at most 0.37 eV, in 9 cases, and the formation energies by a mean 0.05 eV (4% of their mean size) and at most 0.20 eV, in 9 cases.", "With three times the starts, on the same potential, 1 of 119 states and 1 of 15 tops were new or over 0.05 eV lower."], "sites": [{"site_under_the_outermost_atoms_Å": 0.0, "sublattice": "A", "the_guest_lies": "in the site", "formation_energy_eV": {"rev-vdW-DF2": 0.2, "RPBE": 0.0, "BEEF-vdW": 0.07, "r²SCAN+rVV10": 0.24, "range": "0.24 eV, 188% of their mean size", "signs": "too near zero to tell"}, "energy_over_that_at_5.3_Å_eV": {"rev-vdW-DF2": 0.36, "RPBE": 0.22, "BEEF-vdW": 0.21, "r²SCAN+rVV10": 0.31, "range": "0.15 eV, 55% of their mean size", "signs": "agree"}, "in_rev-vdW-DF2": {"move_off_the_site_Å": 0.16, "height_over_the_clean_face's_outermost_atoms_Å": -0.16, "nearest_neighbours_Å": {"Al": [2.47, 2.6, 2.6, 2.61, 2.61], "Ta": [2.77, 2.78]}, "bader_charge_e": -2.56, "largest_move_of_a_film_atom_Å": 0.15, "it_and_its_neighbours_Å": "Ir 0.00 0.00 -0.16; Al 0.00 0.00 -2.63; Al -0.02 2.59 0.07; Al 0.01 -2.59 0.07; Al -2.07 -1.34 -1.03; Al 2.07 1.35 -1.03; Ta 2.14 -1.38 -1.26; Ta -2.14 1.38 -1.27"}}, {"site_under_the_outermost_atoms_Å": 1.1, "sublattice": "B", "the_guest_lies": "in the site", "formation_energy_eV": {"rev-vdW-DF2": -0.15, "RPBE": -0.24, "BEEF-vdW": -0.18, "r²SCAN+rVV10": -0.13, "range": "0.11 eV, 63% of their mean size", "signs": "agree"}, "energy_over_that_at_4.0_Å_eV": {"rev-vdW-DF2": -0.72, "RPBE": -0.71, "BEEF-vdW": -0.74, "r²SCAN+rVV10": -0.78, "range": "0.07 eV, 9% of their mean size", "signs": "agree"}, "in_rev-vdW-DF2": {"move_off_the_site_Å": 0.06, "height_over_the_clean_face's_outermost_atoms_Å": -1.11, "nearest_neighbours_Å": {"Al": [2.63, 2.63, 2.63, 2.63, 2.92, 2.92, 2.92, 2.92], "Ta": [2.83, 2.83, 2.87]}, "bader_charge_e": -2.62, "largest_move_of_a_film_atom_Å": 0.15, "it_and_its_neighbours_Å": "Ir 0.00 0.00 -1.11; Al -2.00 1.31 -0.02; Al 2.00 1.31 -0.02; Al -2.00 -1.31 -0.02; Al 2.00 -1.31 -0.02; Ta 0.00 2.82 -1.27; Ta 0.00 -2.83 -1.27; Ta 0.00 0.00 -3.99; Al -2.09 1.36 -2.63; Al 2.10 1.36 -2.63; Al -2.09 -1.36 -2.63; Al 2.10 -1.36 -2.63"}}, {"site_under_the_outermost_atoms_Å": 4.0, "sublattice": "B", "the_guest_lies": "in the site", "formation_energy_eV": {"rev-vdW-DF2": 0.57, "RPBE": 0.48, "BEEF-vdW": 0.56, "r²SCAN+rVV10": 0.65, "range": "0.17 eV, 30% of their mean size", "signs": "agree"}, "in_rev-vdW-DF2": {"move_off_the_site_Å": 0.15, "height_over_the_clean_face's_outermost_atoms_Å": -3.82, "nearest_neighbours_Å": {"Ta": [2.66, 2.76, 2.76, 2.89], "Al": [2.75, 2.75, 2.75, 2.75, 2.9, 2.9, 2.9, 2.9]}, "bader_charge_e": -2.41, "largest_move_of_a_film_atom_Å": 0.09, "it_and_its_neighbours_Å": "Ir 0.00 0.00 -3.82; Ta 0.00 0.00 -1.17; Al -2.09 -1.34 -2.65; Al -2.09 1.34 -2.65; Al 2.09 1.34 -2.65; Al 2.09 -1.34 -2.65; Ta 0.00 -2.76 -3.99; Ta 0.00 2.76 -3.99; Ta 0.00 0.00 -6.71; Al -2.09 -1.34 -5.33; Al -2.09 1.34 -5.33; Al 2.09 -1.34 -5.33; Al 2.09 1.34 -5.33"}}, {"site_under_the_outermost_atoms_Å": 5.3, "sublattice": "A", "the_guest_lies": "in the site", "formation_energy_eV": {"rev-vdW-DF2": -0.15, "RPBE": -0.22, "BEEF-vdW": -0.15, "r²SCAN+rVV10": -0.07, "range": "0.15 eV, 102% of their mean size", "signs": "agree"}, "in_rev-vdW-DF2": {"move_off_the_site_Å": 0.03, "height_over_the_clean_face's_outermost_atoms_Å": -5.37, "nearest_neighbours_Å": {"Al": [2.63, 2.66, 2.66, 2.7, 2.73, 2.73, 2.76, 2.77], "Ta": [2.89, 2.89, 2.93, 2.94]}, "bader_charge_e": -3.07, "largest_move_of_a_film_atom_Å": 0.14, "it_and_its_neighbours_Å": "Ir 0.00 0.00 -5.37; Al 0.00 0.00 -2.74; Al 0.00 -2.66 -5.34; Al 0.00 2.66 -5.34; Al 0.00 0.00 -8.07; Al 2.00 -1.32 -6.67; Al -2.00 1.32 -6.67; Al 2.01 1.32 -4.01; Al -2.02 -1.32 -4.01; Ta 2.15 1.39 -6.70; Ta -2.16 -1.39 -6.70; Ta 2.16 -1.39 -3.96; Ta -2.17 1.39 -3.96"}}], "run_times": ["rev-vdW-DF2 single points on a crystal at several volumes in VASP, 3 runs (1 to 4 atoms): 359 to 444 s each on 16 vCPUs (AMD EPYC).", "RPBE single points on a crystal at several volumes in VASP, 3 runs (1 to 4 atoms): 19 to 73 s each on 16 vCPUs (AMD EPYC).", "BEEF-vdW single points on a crystal at several volumes in VASP, 3 runs (1 to 4 atoms): 226 to 571 s each on 16 vCPUs (AMD EPYC, Intel Xeon).", "r²SCAN+rVV10 single points on a crystal at several volumes in VASP, 3 runs (1 to 4 atoms): 80 to 232 s each on 16 vCPUs (AMD EPYC).", "a search with the learned potential PET-MAD, 5 runs (54 atoms): 33 to 43 s each on 16 vCPUs (AMD EPYC, Intel Xeon).", "rev-vdW-DF2 relaxation of a slab in VASP, with the learned potential PET-MAD choosing the steps, 7 runs (54 atoms): 221 to 633 s each on 16 vCPUs (AMD EPYC, Intel Xeon).", "rev-vdW-DF2 single point on a slab in VASP, with Bader's charges by critic2, 5 runs (54 atoms): 269 to 369 s each on 16 vCPUs (AMD EPYC, Intel Xeon).", "RPBE, BEEF-vdW and r²SCAN+rVV10 single points on a slab in VASP, 5 runs (54 atoms): 1,000 to 2,076 s each on 16 vCPUs (AMD EPYC, Intel Xeon).", "rev-vdW-DF2 test for spin in VASP, 5 runs (54 atoms): 876 to 1,488 s each on 16 vCPUs (AMD EPYC, Intel Xeon)."]}